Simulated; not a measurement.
{"formula": "Sc3RuIn3Si2", "space_group": "P-62m", "property": "relaxed structure and formation energy", "method": {"name": "r²SCAN", "program": "dft", "known_error": "On alloys and other crystals with few anions or none in our tests, it missed measured formation enthalpies by 0.05 eV per atom and volumes by 1.5% on average. Its competing phases and elements may have used any of our builds. Put on one zero, their energies agreed within 0.13 meV per atom in nine of ten, but about one magnetic run in fifty ended in another state."}, "notes": ["A learned potential took the relaxation's first steps, and DFT finished it. No distortion of lower symmetry was looked for, except any that an order of spins or orbitals brings, so the crystal may be unstable against one.", "The hull is built from a list of measured and predicted phases of these elements, in the same method. Most of those were relaxed by a learned potential and then loosely by DFT, which in a few left the potential's cell as it was.", "In our tests the cohesive energies of 22 transition metals missed by 0.4 eV per atom on average, and a compound carries its elements' errors in proportion.", "The states at the Fermi level are averaged over about 0.1 eV.", "Our list of phases has no other structure of this formula, so none was compared."], "structure": {"cell": {"a": 7.016, "c": 4.126}, "sites": [["Sc", "3f", 0.4055, 0, 0], ["Ru", "1a", 0, 0, 0], ["In", "3g", 0.7475, 0, 0.5], ["Si", "2d", "1/3", "2/3", 0.5]], "relaxed_in": "r²SCAN", "before_relaxation": {"source": "a guess, made by putting other elements into a known structure and scaling its cell", "space_group": "P-62m", "cell": {"a": 6.895, "c": 4.248}, "sites": [["Sc", "3f", 0.4201, 0, 0], ["Ru", "1a", 0, 0, 0], ["In", "3g", 0.7694, 0, 0.5], ["Si", "2d", "1/3", "2/3", 0.5]]}}, "values": {"formation_energy_eV_per_atom": -0.543, "energy_above_hull_meV_per_atom": 153, "cohesive_energy_eV_per_atom": 4.42, "band_gap_eV": 0.0, "states_at_fermi_level_per_eV_per_atom": 0.31, "unenhanced_sommerfeld_coefficient_mJ_per_K2_per_mol_of_atoms": 0.73, "density_g_per_cm3": 6.01, "volume_Å3_per_atom": 19.54, "magnetic_order": "none", "dimensions_of_bonding": 3, "is_polar": false, "nearest_neighbours_Å": {"In–Si": 2.67, "Ru–In": 2.72, "Sc–Ru": 2.85}, "neighbours": {"Sc": "1 Ru at 2.85 Å, 4 Si at 2.97 Å, 6 In (2 at 3.16 and 4 at 3.23 Å) and 4 Sc at 3.69 Å", "Ru": "6 In at 2.72 Å and 3 Sc at 2.85 Å", "In": "2 Si at 2.67 Å, 2 Ru at 2.72 Å, 2 In at 3.07 Å and 6 Sc (2 at 3.16 and 4 at 3.23 Å)", "Si": "3 In at 2.67 Å and 6 Sc at 2.97 Å"}, "lowest_mixture_of_other_formulas": [{"formula": "ScIn3", "space_group": "Pm-3m", "share_of_atoms": 0.444, "formation_energy_eV_per_atom": -0.396, "structure_is_from": "the Materials Project"}, {"formula": "Sc3RuSi3", "space_group": "Pnma", "share_of_atoms": 0.389, "formation_energy_eV_per_atom": -0.921, "structure_is_from": "the Materials Project"}, {"formula": "ScRuSi", "space_group": "P-62m", "share_of_atoms": 0.167, "formation_energy_eV_per_atom": -0.969, "structure_is_from": "the Materials Project"}], "energy_above_that_mixture_meV_per_atom": 153}, "notes_on_the_results": {"notes": ["The formation energy is relative to hcp Sc (ferromagnetic in r²SCAN, unlike the real metal; the moments lower that metal by about 40 meV per Sc atom), hcp Ru, tetragonal In and diamond Si.", "No lower state came from starting with parallel spins."]}, "run_times": {"relaxation_and_ground_state": ["The learned potential PET-MAD, first guess at the structure, which DFT may not use (9 atoms): 7 s on 4 vCPUs (AMD EPYC).", "r²SCAN single point, 5 runs (9 atoms): from 8 s (225 k-points, light settings) to 18 s (588 k-points) on 4 vCPUs (AMD EPYC), summing to 65 s.", "r²SCAN relaxation (9 atoms, 243 k-points, 5 steps): 20 s on 4 vCPUs (AMD EPYC).", "r²SCAN single point with band energies (9 atoms, 360 k-points, bands at 134 k-points): 11 s on 16 vCPUs (AMD EPYC).", "Together these used 9.1 vCPU-minutes."]}}